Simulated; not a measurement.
{"formula": "Li2CeMnS4", "space_group": "Imma", "property": "effective masses", "method": {"name": "r²SCAN without spin–orbit coupling or phonons, as the bare bands' conductivity masses, averaged over each edge's carriers at 300 K", "program": "The DFT code and BoltzTraP2 26.3.1"}, "notes": ["A carrier's mass is the harmonic mean over directions.", "The distance to the next band is the least at one k-point, among the states within 0.1 eV of the edge.", "The moments are held in their order, which a real crystal may have lost at 300 K. Another order, even of nearly the same energy, can halve or double a heavy mass.", "Values are capped at 50 mₑ. A heavier mass is only rough, and the interpolation's noise can make it far too light.", "The remaining notes are on the crystal's structure and ground state.", "r²SCAN leaves the 4f electron of trivalent Ce at the Fermi level, which can make an insulator a metal. A partly filled 4f shell has several states in r²SCAN, and a calculation can end in one that is up to 0.1 eV per atom above the lowest.", "r²SCAN can choose the wrong magnetic order, or give one to a crystal that really has none."], "caution": "Some of these results are doubtful; see the notes after them.", "structure": {"cell": {"a": 7.46, "b": 7.864, "c": 10.53}, "sites": [["Li", "4a", 0, 0, 0], ["Li", "4c", 0.25, 0.25, 0.25], ["Ce", "4b", 0, 0, 0.5], ["Mn", "4d", 0.25, 0.25, 0.75], ["S", "8h", 0, 0.0182, 0.7533], ["S", "8i", 0.2459, 0.25, 0.0006]], "relaxed_in": "r²SCAN", "starting_structure": "a calculated one from the Alexandria database"}, "values": {"electron_mass_mₑ": 22, "electron_masses_by_direction_mₑ": {"along b": 8.0, "along a": "over 50", "along c": "over 50"}, "electron_density_of_states_mass_mₑ": 26, "effective_density_of_conduction_states_at_300_K_per_cm3": 3.3e+21, "distance_to_the_next_conduction_band_of_its_spin_eV": 0.0, "hole_mass_mₑ": 0.99, "hole_masses_by_direction_mₑ": {"along a": 0.53, "along b": 0.89, "along c": "over 50"}, "hole_density_of_states_mass_mₑ": 2.1, "effective_density_of_valence_states_at_300_K_per_cm3": 7.7e+19, "distance_to_the_next_valence_band_of_its_spin_eV": 0.0}, "ground_state": {"method": "r²SCAN", "program": "dft", "energy_above_hull_meV_per_atom": 37, "magnetic_order": "antiferromagnetic"}, "notes_on_the_results": {"notes": ["Electrons: 7.96 mₑ along b, 93 along a and over 970 along c, with a harmonic mean of 21.8. Their density-of-states mass, with all bands and valleys, is 25.7 mₑ. Two bands of one spin meet at the edge, to within 5 meV.", "Holes: 0.53 mₑ along a, 0.89 along b and 51 along c, with a harmonic mean of 0.99. Their density-of-states mass, with all bands and valleys, is 2.12 mₑ. At the edge's own wavevector, the next band of its spin lies 0.03 eV lower. Among the states within 0.1 eV of the edge, that vertical distance falls to zero.", "The gap of these bands, 0.28 eV, is well under HSE06's, 1.27, so their edges may be other states than the real ones, or have other shapes.", "The real crystal may be a metal, without these band edges.", "The conduction band may be cerium's 4f, which r²SCAN misplaces.", "The magnetic cell is twice as large as the crystal's primitive cell. That folds the bands, so the next band can be the same one, brought from another wavevector.", "The remaining notes are on the crystal's structure and ground state.", "Calculated moments can open a gap as narrow as this crystal's in one that is really a metal, as r²SCAN's do in TaSe₂, though a real gap may also be wider.", "Its Ce comes out tetravalent, with no moment, which is doubtful in a compound without N, O, F or Cl: in our tests Ce was trivalent in all 30 such compounds that had a gap and a measured structure, though most of their formulas ask for that. So the real crystal, if it exists, may have moments on Ce, and then a narrower gap or none, whatever the method's usual error."], "on_the_method": {"known_error": "We have no test on magnets or on bands as narrow as its electrons', whose masses depend strongly on the functional, and whose real carriers often hop as small polarons."}}, "run_times": {"this_property": ["r²SCAN single point with band energies, 8 runs (32 atoms, 64 k-points, spin-polarised): from 58 s (bands at 10 k-points) to 4.3 min (bands at 160 k-points) on 16 vCPUs (Intel Xeon), summing to 17 min.", "BoltzTraP2, band interpolation and Boltzmann transport (32 atoms, 56 bands, 372 irreducible k-points): 22 s on 4 vCPUs (Intel Xeon).", "Together these used 4.7 vCPU-hours."]}}